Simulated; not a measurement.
{"formula": "Zr6TiSb2", "space_group": "P-62m", "property": "orbital make-up of the electronic states", "method": {"name": "r²SCAN, with Löwdin's projections of the states", "program": "our DFT code", "known_error": "In our tests on 61 crystals, our DFT code and VASP agreed within 0.05 eV on a centre and 1 point on a share nine times in ten, but another choice of orbitals often changes a share by 10 to 60% of itself, and typically moves a centre by 0.1 eV, or by 0.3 for an early metal's d and 0.7 for a metal's p."}, "notes": ["Our DFT code projects the states on free atoms' orbitals, made orthogonal by Löwdin's method, and our own script averages over energy, so counts and shares are approximate.", "A shell's centre is the mean energy of the middle 80% of its filled states, over all its element's atoms, and its marks are the means around their 10% and 90% points. Its count includes its share of the bonds, so a formally empty shell has one too.", "Energies are from the Fermi level, and states are counted down to −17 eV. A shell may have gaps between its marks, so its centre is a mean and needn't be a level. Weight in a distant band can pull a mark far out, and the centre too.", "Densities of states are of both spins, and are converged to about 5%, except beside narrow peaks and in dips. Those at the Fermi level are averaged over about 0.1 eV, so beside a steep edge they take in its tail.", "The rest of the states lies in shells that aren't named, such as most elements' outer s, or in no orbital, as between the atoms. Most metals' empty p shells aren't projected on, so their neighbours' counts and shares take in part of that weight.", "These states are calculated without spin–orbit coupling, which would split Sb 5p."], "structure": {"cell": {"a": 7.726, "c": 3.898}, "sites": [["Zr", "3f", 0.4035, 0, 0], ["Zr", "3g", 0.7557, 0, 0.5], ["Ti", "1a", 0, 0, 0], ["Sb", "2d", "1/3", "2/3", 0.5]], "relaxed_in": "r²SCAN", "starting_structure": "a calculated one from the Open Quantum Materials Database"}, "values": {"filled_shells": {"Zr 4d": {"electrons_per_atom": 3.1, "centre_eV": -1.64, "lower_mark_eV": -4.1, "upper_mark_eV": -0.4}, "Ti 3d": {"electrons_per_atom": 3.0, "centre_eV": -1.34, "lower_mark_eV": -2.2, "upper_mark_eV": -0.5}, "Sb 5s": {"electrons_per_atom": 1.5, "centre_eV": -10.29, "lower_mark_eV": -10.8, "upper_mark_eV": -8.4}, "Sb 5p": {"electrons_per_atom": 3.7, "centre_eV": -3.65, "lower_mark_eV": -5.0, "upper_mark_eV": -1.6}}, "states_at_the_fermi_level_per_eV_per_atom": 0.5, "mean_states_per_eV_per_atom_in_ranges_from_the_fermi_level": {"−1.5 to 0 eV": 1.02, "−0.3 to 0 eV": 0.57, "0 to 0.3 eV": 0.87, "0 to 1.5 eV": 0.86}, "shares_at_the_fermi_level_percent": {"Zr 4d": 77, "Ti 3d": 14, "Sb 5p": 3, "the rest": 6}, "states_at_the_fermi_level_per_eV_per_atom_of_its_element": {"Zr 4d": 0.57, "Ti 3d": 0.63, "Sb 5s": 0.003, "Sb 5p": 0.06}}, "ground_state": {"method": "r²SCAN", "program": "our DFT code", "energy_above_hull_meV_per_atom": 26, "magnetic_order": "none"}, "notes_on_the_results": {"notes": ["Within 1.5 eV of the Fermi level the density of states, per eV and atom and averaged over about 0.1 eV, is highest (1.62) at −0.85 eV. It stays above half of that from −1.88 to −0.63 eV, which reaches beyond those 1.5 eV. Within 1.5 eV of the Fermi level it is lowest (0.46) at −0.05 eV."]}, "run_times": {"this_property": ["Our DFT code, r²SCAN single point with density of states (9 atoms, 324 k-points, 1,700-point k-mesh for the density of states): 26 s on 16 vCPUs (AMD EPYC)."]}}